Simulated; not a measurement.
{"formula": "HfPdGe", "space_group": "P2_1/m", "property": "band gap", "method": {"name": "HSE06, without phonons or spin–orbit coupling", "program": "dft", "known_error": "In our tests HSE06 closed several narrow gaps, of up to 0.3 eV, and an optical one of 0.75 eV. A zero can also be false where the real crystal has a lower symmetry."}, "structure": {"cell": {"a": 6.674, "b": 3.942, "c": 11.473, "beta": 90.07}, "sites": [["Hf", "2e", 0.0304, 0.25, 0.2078], ["Hf", "2e", 0.533, 0.25, 0.122], ["Hf", "2e", 0.6619, 0.25, 0.4209], ["Pd", "2e", 0.0029, 0.25, 0.5911], ["Pd", "2e", 0.142, 0.25, 0.9587], ["Pd", "2e", 0.6275, 0.25, 0.7058], ["Ge", "2e", 0.2511, 0.25, 0.4158], ["Ge", "2e", 0.2615, 0.25, 0.75], ["Ge", "2e", 0.7493, 0.25, 0.9156]], "relaxed_in": "r²SCAN", "starting_structure": "a calculated one from the Materials Project"}, "values": {"band_gap_eV": 0.0, "band_gap_with_spin_orbit_eV": null}, "ground_state": {"method": "r²SCAN", "program": "dft", "energy_above_hull_meV_per_atom": 0, "band_gap_eV": 0.0, "band_gap_with_spin_orbit_eV": 0.0, "magnetic_order": "none"}, "notes_on_the_results": {"notes": ["The valence and conduction bands overlap, by at least 0.53 eV.", "HSE06 with spin–orbit coupling gave no result. The run with spin–orbit coupling didn't finish."]}, "run_times": {"this_property": ["HSE06 single point with band energies (18 atoms, 48 k-points, bands at 5 k-points): 7.2 min on 16 vCPUs (AMD EPYC).", "HSE06+SOC single point with band energies, unfinished (18 atoms, 48 k-points, bands at 2 k-points): 10 h on 32 vCPUs (AMD EPYC).", "Together these used 322 vCPU-hours."]}}